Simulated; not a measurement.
{"formula": "CrNi12Zn3", "space_group": "P4/mmm", "property": "orbital make-up of the electronic states", "method": {"name": "r²SCAN, with Löwdin's projections of the states", "program": "our DFT code", "known_error": "In our tests on 61 crystals, our DFT code and VASP agreed within 0.05 eV on a centre and 1 point on a share nine times in ten, but another choice of orbitals often changes a share by 10 to 60% of itself, and typically moves a centre by 0.1 eV, or by 0.3 for an early metal's d and 0.7 for a metal's p."}, "notes": ["Our DFT code projects the states on free atoms' orbitals, made orthogonal by Löwdin's method, and our own script averages over energy, so counts and shares are approximate.", "A shell's centre is the mean energy of the middle 80% of its filled states, over all its element's atoms, and its marks are the means around their 10% and 90% points. Its count includes its share of the bonds, so a formally empty shell has one too.", "In our tests against measurement (in arXiv:1505.05245 and arXiv:2007.11150), r²SCAN put the d states of Zn and Cd 1.6 to 3.2 eV too high.", "Energies are from the Fermi level, and states are counted down to −12 eV, or −17 for Cr 3d and Zn 3d. A shell may have gaps between its marks, so its centre is a mean and needn't be a level. Weight in a distant band can pull a mark far out, and the centre too.", "Densities of states are of both spins, and are converged to about 5%, except beside narrow peaks and in dips. Those at the Fermi level are averaged over about 0.1 eV, so beside a steep edge they take in its tail.", "The rest of the states lies in shells that aren't named, such as most elements' outer s, or in no orbital, as between the atoms. Most metals' empty p shells aren't projected on, so their neighbours' counts and shares take in part of that weight.", "The remaining notes are on the crystal's structure and ground state.", "r²SCAN puts the magnetic metals Cr, Fe and Co too low in energy beside many of their compounds, so one that has been made can seem unstable, most of all where that element is among its competing phases.", "r²SCAN can give a metal moments that are too large, or that the real one lacks, and can choose the wrong order."], "values": {"filled_shells": {"Cr 3d": {"electrons_per_atom": 5.1, "centre_eV": -2.59, "lower_mark_eV": -4.6, "upper_mark_eV": -0.5}, "Ni 3d": {"electrons_per_atom": 8.9, "centre_eV": -1.98, "lower_mark_eV": -3.8, "upper_mark_eV": -0.6}, "Zn 3d": {"electrons_per_atom": 10.0, "centre_eV": -7.26, "lower_mark_eV": -7.5, "upper_mark_eV": -6.5}}, "states_at_the_fermi_level_per_eV_per_atom": 0.78, "mean_states_per_eV_per_atom_in_ranges_from_the_fermi_level": {"−1.5 to 0 eV": 1.89, "−0.3 to 0 eV": 0.8, "0 to 0.3 eV": 0.69, "0 to 1.5 eV": 0.55}, "shares_at_the_fermi_level_percent": {"Ni 3d": 77, "Cr 3d": 9, "the rest": 13}, "states_at_the_fermi_level_per_eV_per_atom_of_its_element": {"Cr 3d": 1.09, "Ni 3d": 0.8, "Zn 3d": 0.02}}, "structure": {"cell": {"a": 3.524, "c": 14.147}, "sites": [["Cr", "1a", 0, 0, 0], ["Ni", "1c", 0.5, 0.5, 0], ["Ni", "1d", 0.5, 0.5, 0.5], ["Ni", "2h", 0.5, 0.5, 0.2491], ["Ni", "4i", 0, 0.5, 0.1234], ["Ni", "4i", 0, 0.5, 0.3744], ["Zn", "1b", 0, 0, 0.5], ["Zn", "2g", 0, 0, 0.2503]], "relaxed_in": "r²SCAN", "starting_structure": "a calculated one from the Alexandria database"}, "ground_state": {"method": "r²SCAN", "program": "our DFT code", "energy_above_hull_meV_per_atom": 11, "magnetic_order": "ferrimagnetic"}, "notes_on_the_results": {"notes": ["Within 1.5 eV of the Fermi level the density of states, per eV and atom and averaged over about 0.1 eV, is highest (2.59) at −1.35 eV. Within 1.5 eV of the Fermi level it is lowest (0.41) at +0.70 eV."]}, "run_times": {"this_property": ["Our DFT code, r²SCAN single point with density of states (16 atoms, 300 k-points, 1,805-point k-mesh for the density of states, spin-polarised): 87 s on 16 vCPUs (AMD EPYC)."]}}